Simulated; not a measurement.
{"formula": "Ag3Mg2F7", "space_group": "I4/mmm", "property": "spin–orbit splittings at the band edges", "method": {"name": "r²SCAN with spin–orbit coupling", "program": "dft", "known_error": "In our tests on 11 semiconductors with no atom heavier than tellurium, r²SCAN's split-off energies were typically 5% under the measured ones (in Carrier and Wei, arXiv:cond-mat/0403409), while its gaps are usually too narrow, and its spin splittings have had only one test against measurement (Sakano et al., arXiv:1205.3005)."}, "notes": ["The bands, and so the gap, were made self-consistent with spin–orbit coupling, with no atom moved.", "The crystal has an inversion, which with time reversal keeps every level twofold, so no band's spins are split.", "Coordinates of k are in the reciprocal axes of the conventional cell.", "The remaining notes are on the crystal's structure and ground state.", "r²SCAN puts Cu's and Ag's filled d levels too high, so such a compound's gap is typically 1 to 2 eV too narrow, and can close."], "structure": {"cell": {"a": 3.895, "c": 20.02}, "sites": [["Ag", "2a", 0, 0, 0], ["Ag", "4e", 0, 0, 0.189], ["Mg", "4e", 0, 0, 0.4015], ["F", "2b", 0, 0, 0.5], ["F", "4e", 0, 0, 0.3032], ["F", "8g", 0, 0.5, 0.097]], "relaxed_in": "r²SCAN", "starting_structure": "a calculated one from the Alexandria database"}, "values": {"r²SCAN_gap_without_the_coupling_eV": 2.1, "r²SCAN_gap_with_the_coupling_eV": 2.0, "valence_top_at": "near k = (0.46, 0, 0)", "conduction_bottom_at": "Γ", "valence_spin_splitting_meV": 0, "valence_spin_splitting_coefficient_α_eV_Å": 0, "conduction_spin_splitting_meV": 0, "conduction_spin_splitting_coefficient_α_eV_Å": 0}, "ground_state": {"method": "r²SCAN", "program": "dft", "energy_above_hull_meV_per_atom": 28, "magnetic_order": "none"}, "notes_on_the_results": {"notes": ["Without the coupling, neither edge is a threefold level that lies clear of the other bands, so no split-off energy is given."]}, "run_times": {"this_property": ["r²SCAN+SOC single point with band energies (12 atoms, 64 k-points, with a search for the band edges over many further k-points): 12 s on 16 vCPUs (AMD EPYC)."]}}